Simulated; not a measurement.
{"material": "Tl(0001) on TiB(101) (FeB structure)", "family": "metal films on borides", "design": {"metal": "Tl(0001)", "substrate": "TiB(101)"}, "interface": "Tl(0001) on TiB(101) (FeB structure)", "metal_structure": "hcp", "model": "A clean film on a clean face, at 0 K. It is strained to a common cell with at least six of its atoms to a layer, and never to a smaller one or a multiple of that, even where the two lattices match, so it usually meets the face at many different sites. The work of adhesion is the work to part them, or twice the metal's surface energy if that is less. The contact angle follows from it by the Young–Dupré equation.", "method": "r²SCAN+rVV10 with PAW at 450 eV, in the DFT code. The learned potential PET-MAD searched for the face's reconstruction and the film's placing, and DFT relaxed the lowest that it found, with the ceramic's lower half held and the film's outer layers rigid. There is no dipole correction. Each material's crystal and surface energy, and an insulator's band edges, were calculated once beforehand, and aren't among this design's timed runs.", "check_against_measurements": {"summary": "The work of adhesion was compared with published wetting, mostly read at second hand (Samsonov 1973, Passerone 2006 and 2007, and others). Nearly all is of liquid drops, whose works were divided by 0.78, the median ratio of the liquids' measured tensions to the calculated surface energies. On 18 pairs, changes were 1.21 J/m² off, against 1.36 for predicting none. All 18 were calculated to wet fully, though 13 were measured at over 90°, perhaps on oxidised faces. Each value is then twice the metal's surface energy, whatever the substrate. With one disputed pair, Cu on TiB₂, the method is no better than predicting no change. The height is unchecked. Those pairs are all on TiB₂, ZrB₂ and HfB₂, so the other borides are unchecked, as are films of Sb, Bi and compounds.", "properties": {"work of adhesion": {"bar": "missed, with an error in a change of 1.21 J/m² where at most 0.45 was allowed, and 55% of signs right where 80% were needed", "least_change_taken_as_resolved": "1.3 J/m²"}}}, "work_of_adhesion_J_per_m2": 0.94, "work_to_part_J_per_m2": 1.65, "work_to_part_before_sides_relax_J_per_m2": 1.85, "work_to_part_by_PET_MAD_J_per_m2": 1.51, "given_back_as_sides_relax_J_per_m2": {"film": 0.11, "ceramic": 0.1}, "contact_angle_degrees": 0, "metal_surface_energy_J_per_m2": 0.47, "ceramic_surface_energy_mean_of_both_faces_J_per_m2": 3.3, "first_layer_above_highest_ceramic_atom_angstrom": 2.01, "first_layer_to_nearest_ceramic_atom": {"Tl–Ti": {"least_angstrom": 2.93, "mean_angstrom": 3.1, "film_atoms": 9, "film_atoms_near_the_least": 8, "near_means_within_angstrom": 0.35}, "Tl–B": {"least_angstrom": 2.47, "mean_angstrom": 2.87, "film_atoms": 9, "film_atoms_near_the_least": 4, "near_means_within_angstrom": 0.35}}, "in_the_top_angstrom_of_a_cell_of_the_bare_face": "1 Ti and 3 B", "area_angstrom2": 92.6, "film_principal_strains": [0.0075, -0.0315], "angle_as_laid_between_film_shortest_in_plane_bond_and_face_shortest_repeat_degrees": 29.0, "k_mesh": [4, 2, 1], "crystals": ["TiB is indexed in Pnma, with a = 6.091 Å, b = 3.044 Å, c = 4.550 Å, as DFT relaxed it. It started from the Crystallography Open Database's entry 9008946, which PET-MAD relaxed first."], "structure_relaxed_by_PET_MAD": {"cell_angstrom": [[0.0, -6.089, 0.0], [15.206, -3.044, 0.0], [0.0, 0.0, 31.718]], "elements": ["Ti", "Ti", "Ti", "Ti", "Ti", "Ti", "Ti", "Ti", "Ti", "Ti", "Ti", "Ti", "B", "B", "B", "B", "B", "B", "B", "B", "B", "B", "B", "B", "B", "B", "B", "B", "Ti", "Ti", "Ti", "Ti", "Ti", "Ti", "Ti", "Ti", "Ti", "Ti", "Ti", "Ti", "Ti", "Ti", "Ti", "Ti", "B", "B", "B", "B", "B", "B", "B", "B", "B", "B", "B", "B", "B", "B", "B", "B", "Ti", "Ti", "Ti", "Ti", "Ti", "Ti", "Ti", "Ti", "Ti", "Ti", "Ti", "Ti", "Ti", "Ti", "Ti", "Ti", "B", "B", "B", "B", "B", "B", "B", "B", "B", "B", "B", "B", "B", "B", "B", "B", "Ti", "Ti", "Ti", "Ti", "Tl", "Tl", "Tl", "Tl", "Tl", "Tl", "Tl", "Tl", "Tl", "Tl", "Tl", "Tl", "Tl", "Tl", "Tl", "Tl", "Tl", "Tl", "Tl", "Tl", "Tl", "Tl", "Tl", "Tl", "Tl", "Tl", "Tl", "Tl", "Tl", "Tl", "Tl", "Tl", "Tl", "Tl", "Tl", "Tl"], "positions_angstrom": [[4.834, -3.806, 5.5], [4.834, -6.85, 5.5], [12.437, -3.806, 5.5], [12.437, -6.85, 5.5], [7.168, -5.328, 5.898], [7.168, -2.284, 5.898], [14.771, -5.328, 5.898], [14.771, -8.373, 5.898], [2.682, -5.328, 6.732], [2.682, -2.284, 6.732], [10.285, -5.328, 6.732], [10.285, -2.284, 6.732], [0.902, -3.806, 7.024], [0.902, -0.762, 7.024], [8.505, -3.806, 7.024], [8.505, -6.85, 7.024], [5.013, -5.328, 7.208], [5.013, -2.284, 7.208], [12.616, -5.328, 7.208], [12.616, -8.373, 7.208], [4.176, -3.806, 7.711], [4.176, -6.85, 7.711], [11.779, -3.806, 7.711], [11.779, -6.85, 7.711], [0.663, -5.328, 7.935], [0.663, -2.284, 7.935], [8.266, -5.328, 7.935], [8.266, -2.284, 7.935], [6.495, -3.806, 8.189], [6.495, -6.85, 8.189], [14.098, -3.806, 8.189], [14.098, -6.85, 8.189], [2.053, -3.806, 9.075], [2.053, -0.761, 9.075], [9.656, -3.806, 9.075], [9.656, -6.85, 9.075], [4.431, -5.328, 9.488], [4.431, -2.284, 9.488], [12.034, -5.328, 9.488], [12.034, -8.372, 9.488], [7.57, -5.327, 10.375], [7.57, -2.283, 10.375], [15.173, -5.327, 10.375], [15.173, -8.372, 10.375], [5.792, -3.805, 10.637], [5.792, -6.849, 10.637], [13.395, -3.804, 10.637], [13.395, -6.85, 10.637], [2.301, -5.327, 10.849], [2.302, -2.283, 10.847], [9.904, -5.328, 10.848], [9.904, -2.284, 10.848], [1.468, -3.804, 11.352], [1.468, -0.761, 11.352], [9.071, -3.805, 11.353], [9.071, -6.849, 11.353], [5.542, -5.327, 11.588], [5.542, -2.283, 11.59], [13.144, -5.327, 11.59], [13.145, -8.371, 11.587], [3.784, -3.807, 11.862], [3.784, -0.761, 11.861], [11.388, -3.806, 11.861], [11.388, -6.852, 11.861], [6.908, -3.805, 12.708], [6.908, -6.849, 12.707], [14.509, -3.805, 12.708], [14.509, -6.849, 12.709], [1.651, -5.328, 13.102], [1.668, -2.283, 13.099], [9.267, -5.328, 13.102], [9.262, -2.284, 13.102], [4.834, -5.328, 14.123], [4.831, -2.282, 14.114], [12.432, -5.329, 14.09], [12.436, -8.372, 14.139], [3.056, -3.808, 14.352], [3.055, -0.755, 14.349], [10.66, -3.805, 14.36], [10.661, -6.848, 14.36], [7.153, -5.327, 14.543], [7.122, -2.282, 14.592], [14.742, -5.326, 14.56], [14.736, -8.372, 14.568], [6.388, -3.804, 14.89], [6.388, -6.85, 14.889], [13.99, -3.816, 14.892], [13.99, -6.839, 14.892], [2.734, -5.326, 15.096], [2.738, -2.282, 15.09], [10.346, -5.327, 15.103], [10.336, -2.283, 15.095], [1.043, -3.797, 15.485], [1.044, -0.766, 15.488], [8.646, -3.81, 15.49], [8.647, -6.844, 15.489], [17.746, -8.334, 17.806], [15.963, -11.398, 18.13], [14.161, -8.323, 17.365], [21.109, -8.328, 17.152], [19.283, -11.34, 17.279], [24.486, -8.357, 18.016], [22.573, -11.398, 17.85], [27.855, -14.378, 17.118], [26.05, -11.375, 17.608], [17.693, -10.128, 20.65], [15.945, -7.162, 20.736], [14.231, -10.071, 20.59], [21.03, -10.025, 20.461], [19.343, -7.0, 20.416], [24.423, -10.167, 20.712], [22.691, -13.171, 20.689], [27.793, -10.037, 20.37], [26.112, -13.119, 20.547], [17.614, -8.246, 23.46], [15.924, -11.29, 23.46], [14.235, -8.246, 23.46], [20.993, -8.246, 23.46], [19.303, -11.29, 23.46], [24.372, -8.246, 23.46], [22.682, -11.29, 23.46], [27.751, -14.334, 23.46], [26.061, -11.29, 23.46], [17.614, -10.276, 26.218], [15.924, -7.231, 26.218], [14.235, -10.276, 26.218], [20.993, -10.276, 26.218], [19.303, -7.231, 26.218], [24.372, -10.276, 26.218], [22.682, -13.32, 26.218], [27.751, -10.276, 26.218], [26.061, -13.32, 26.218]]}, "structure_relaxed_by_DFT": {"cell_angstrom": [[0.0, -6.089, 0.0], [15.206, -3.044, 0.0], [0.0, 0.0, 31.718]], "elements": ["Ti", "Ti", "Ti", "Ti", "Ti", "Ti", "Ti", "Ti", "Ti", "Ti", "Ti", "Ti", "B", "B", "B", "B", "B", "B", "B", "B", "B", "B", "B", "B", "B", "B", "B", "B", "Ti", "Ti", "Ti", "Ti", "Ti", "Ti", "Ti", "Ti", "Ti", "Ti", "Ti", "Ti", "Ti", "Ti", "Ti", "Ti", "B", "B", "B", "B", "B", "B", "B", "B", "B", "B", "B", "B", "B", "B", "B", "B", "Ti", "Ti", "Ti", "Ti", "Ti", "Ti", "Ti", "Ti", "Ti", "Ti", "Ti", "Ti", "Ti", "Ti", "Ti", "Ti", "B", "B", "B", "B", "B", "B", "B", "B", "B", "B", "B", "B", "B", "B", "B", "B", "Ti", "Ti", "Ti", "Ti", "Tl", "Tl", "Tl", "Tl", "Tl", "Tl", "Tl", "Tl", "Tl", "Tl", "Tl", "Tl", "Tl", "Tl", "Tl", "Tl", "Tl", "Tl", "Tl", "Tl", "Tl", "Tl", "Tl", "Tl", "Tl", "Tl", "Tl", "Tl", "Tl", "Tl", "Tl", "Tl", "Tl", "Tl", "Tl", "Tl"], "positions_angstrom": [[4.834, -3.806, 5.5], [4.834, -6.85, 5.5], [12.437, -3.806, 5.5], [12.437, -6.85, 5.5], [7.168, -5.328, 5.898], [7.168, -2.284, 5.898], [14.771, -5.328, 5.898], [14.771, -8.373, 5.898], [2.682, -5.328, 6.732], [2.682, -2.284, 6.732], [10.285, -5.328, 6.732], [10.285, -2.284, 6.732], [0.902, -3.806, 7.024], [0.902, -0.762, 7.024], [8.505, -3.806, 7.024], [8.505, -6.85, 7.024], [5.013, -5.328, 7.208], [5.013, -2.284, 7.208], [12.616, -5.328, 7.208], [12.616, -8.373, 7.208], [4.176, -3.806, 7.711], [4.176, -6.85, 7.711], [11.779, -3.806, 7.711], [11.779, -6.85, 7.711], [0.663, -5.328, 7.935], [0.663, -2.284, 7.935], [8.266, -5.328, 7.935], [8.266, -2.284, 7.935], [6.495, -3.806, 8.189], [6.495, -6.85, 8.189], [14.098, -3.806, 8.189], [14.098, -6.85, 8.189], [2.053, -3.806, 9.075], [2.053, -0.761, 9.075], [9.656, -3.806, 9.075], [9.656, -6.85, 9.075], [4.431, -5.328, 9.488], [4.431, -2.284, 9.488], [12.034, -5.328, 9.488], [12.034, -8.372, 9.488], [7.57, -5.327, 10.375], [7.57, -2.283, 10.375], [15.173, -5.327, 10.375], [15.173, -8.372, 10.375], [5.786, -3.807, 10.653], [5.785, -6.85, 10.652], [13.389, -3.805, 10.65], [13.39, -6.852, 10.65], [2.297, -5.329, 10.84], [2.298, -2.284, 10.838], [9.9, -5.329, 10.839], [9.9, -2.284, 10.839], [1.468, -3.807, 11.339], [1.468, -0.762, 11.339], [9.071, -3.807, 11.341], [9.072, -6.851, 11.34], [5.546, -5.329, 11.599], [5.546, -2.285, 11.595], [13.15, -5.329, 11.592], [13.149, -8.373, 11.598], [3.784, -3.806, 11.876], [3.784, -0.764, 11.874], [11.387, -3.807, 11.872], [11.387, -6.852, 11.871], [6.924, -3.802, 12.702], [6.925, -6.857, 12.698], [14.526, -3.811, 12.701], [14.526, -6.849, 12.705], [1.657, -5.33, 13.098], [1.682, -2.287, 13.098], [9.275, -5.33, 13.099], [9.274, -2.286, 13.1], [4.831, -5.333, 14.107], [4.836, -2.287, 14.111], [12.434, -5.333, 14.055], [12.437, -8.377, 14.118], [3.048, -3.82, 14.32], [3.046, -0.756, 14.319], [10.656, -3.813, 14.33], [10.658, -6.852, 14.327], [7.189, -5.333, 14.504], [7.157, -2.286, 14.557], [14.781, -5.332, 14.526], [14.767, -8.376, 14.53], [6.407, -3.818, 14.876], [6.406, -6.845, 14.871], [14.008, -3.819, 14.877], [14.004, -6.844, 14.883], [2.737, -5.332, 15.083], [2.766, -2.288, 15.078], [10.382, -5.333, 15.095], [10.356, -2.288, 15.08], [1.05, -3.792, 15.483], [1.052, -0.782, 15.489], [8.657, -3.807, 15.483], [8.66, -6.855, 15.474], [17.798, -8.352, 17.68], [15.924, -11.409, 18.038], [14.192, -8.354, 17.322], [21.172, -8.327, 17.122], [19.244, -11.346, 17.202], [24.586, -8.374, 17.912], [22.508, -11.367, 17.776], [27.853, -14.41, 16.979], [26.06, -11.412, 17.503], [17.681, -10.173, 20.434], [15.913, -7.267, 20.531], [14.169, -10.149, 20.431], [20.986, -10.12, 20.402], [19.295, -7.06, 20.216], [24.409, -10.273, 20.507], [22.631, -13.293, 20.451], [27.776, -10.094, 20.08], [26.076, -13.18, 20.417], [17.622, -8.174, 23.181], [15.932, -11.219, 23.181], [14.242, -8.174, 23.181], [21.0, -8.174, 23.181], [19.311, -11.219, 23.181], [24.38, -8.174, 23.181], [22.69, -11.219, 23.181], [27.759, -14.263, 23.181], [26.069, -11.219, 23.181], [17.622, -10.204, 25.939], [15.932, -7.16, 25.939], [14.242, -10.204, 25.939], [21.0, -10.204, 25.939], [19.311, -7.16, 25.939], [24.38, -10.204, 25.939], [22.69, -13.248, 25.939], [27.759, -10.204, 25.939], [26.069, -13.248, 25.939]]}, "work_of_adhesion_is_capped": "The calculated work to part is larger than the metal's own work of cohesion, so the work of adhesion is the latter. The work to part is the interface's, and a margin of under about 0.1 J/m² doesn't settle which would break first.", "run_times": ["search of a film's placings with PET-MAD (132 atoms): 129 s on 16 vCPUs (AMD EPYC).", "r²SCAN+rVV10 relaxation of a slab, 5 runs (36 to 132 atoms): 79 to 407 s each on 16 vCPUs (AMD EPYC, Intel Xeon)."]}